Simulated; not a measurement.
{"material": "amorphous SiO₂/largely crystalline HfO₂ with an oxide layer of 75% Sc and 25% Gd", "family": "dipole layers between amorphous silica and largely crystalline hafnia", "design": {"dopant": "Sc", "codopant": "Gd", "share": 25}, "added_cations_1e14_per_cm2": {"Gd": 1.81, "Sc": 5.44}, "method": "Learned potentials made this structure. NEP89 quenched the two films, and PET-MAD relaxed them, and then, with every mass set to 25 u, melted the middle of the stack at 5000 K, held it at 3200 K for 4.5 ps, cooled it to 1400 K in 9 ps and then to 100 K, and relaxed it. r²SCAN in VASP at 420 eV (PAW, Γ point, dipole correction) then relaxed it for up to 12 steps, towards 0.12 eV/Å. Atoms tagged 0 stayed where the potentials put them, and those tagged 2 moved as one body. A threshold shift is the vacuum step of a blank, which is the same stack with a layer of HfO₂, less this stack's. The learned potential is poor for open 4f shells, so it melted Y in place of Gd, and only the DFT relaxation tells the two apart. There Gd is trivalent, with its 4f electrons held in the core, so their levels are left out of the gap. Our DFT code has no PAW file of Eu, Gd or Yb with 4f in the core, so VASP calculated these cells. The undoped ones are our DFT code's.", "check_against_measurements": "This method missed its check: for six elements, differences between mean shifts were 0.32 V off, where 0.25 was allowed and predicting no change gives 0.44. That supports a large change's direction, and not its size. The other quantities are unchecked. Measured with Gd alone, in other stacks: about −0.35 V from a cap of unknown dose, though +0.11 V without the gate's silicon overlayer (Caraveo-Frescas et al., Applied Physics Letters, 2012). Measured with Sc alone, in other stacks: −0.05 V for a whole film of its oxide, with fixed charge taken out (Adachi et al., ECS Transactions 11(4), 157, 2007).", "limits": "There is no silicon channel, gate metal or fixed charge, and the layer was put at the interface by hand. The potentials have no explicit long-range electrostatics. PET-MAD's energies favour large dipoles more than r²SCAN's do, so it probably exaggerates differences between layers. The slab's free faces can set its gap. The melt's height is fixed by an assumed volume for each oxide, which the added thickness mostly repeats.", "note": "This is one small glass. Its step scatters from glass to glass by 0.6 to 1.2 V, depending on the layer, so only the mean of many is a prediction. A state's shares are of its weight inside VASP's PAW spheres, and another division would give other shares.", "zero_of_the_shifts": "The blank only adds HfO₂ to HfO₂, which should shift nothing, yet its vacuum step lies 0.26 ± 0.05 V from that of the stack with no layer, for an unknown cause. So the zero of these shifts is unsure by about that much, and those from the blank were mostly more negative than the measured ones.", "threshold_shift_of_all_cells_V": {"mean": -0.302, "standard_error": 0.073, "cells": 128, "mean_from_the_stack_with_no_layer": -0.037}, "r2SCAN": {"vacuum_step_hafnia_less_silica_eV": -0.943, "slab_gap_eV": 3.974, "highest_filled_state_shares": {"O": 0.95, "Si": 0.0, "Hf": 0.0, "Sc": 0.02, "Gd": 0.02}, "lowest_empty_state_shares": {"O": 0.06, "Si": 0.01, "Hf": 0.01, "Sc": 0.9, "Gd": 0.02}, "threshold_shift_V": -0.064, "largest_force_left_eV_per_angstrom": 0.184, "dopants": {"Gd": {"effective_coordination_number": 4.66, "oxygen_bond_angstrom": 2.316, "share_of_its_oxygens_on_Si": 0.73, "share_of_its_oxygens_on_Hf": 0.36}, "Sc": {"effective_coordination_number": 4.19, "oxygen_bond_angstrom": 2.037, "share_of_its_oxygens_on_Si": 0.65, "share_of_its_oxygens_on_Hf": 0.3}}, "Si_O_Si_bridges": 39, "oxygens_on_one_Si": 18, "O_O_bonds": 0}, "structure_from_the_learned_potentials": {"cell_angstrom": [10.5, 10.5, 29.0], "elements": "O Si O Si O O O O O O Si O Si O O O O Si O Si O O O Si O O Si O O O O Si Si Si O O Si O Si O O O O O O O Si Si Si O Si O Si Si O Si O O O O Si O Si Si O O O O O O Si O O Hf O O Hf Hf Hf Hf O Hf O O Hf O Hf Hf Hf Hf O Hf O O O Hf O O Hf Hf O O O O O O O O O O O Hf Hf O O O O O Hf O Hf Hf O Hf Hf O O O Hf O O O O O O O Hf O O O O O O O Sc Gd Sc Sc Sc O O O O O O O O O O O Sc Gd O Sc", "tags": "01110011101001001010010001100110000011100011000111010000011110111111101121121222211212222111122112211222212212121121222121121112222112111112121111111111111111111111", "positions_angstrom": [[3.092, 1.121, 7.716], [1.4, 8.125, 13.266], [5.406, 5.879, 9.831], [7.229, 9.592, 13.397], [2.183, 6.984, 5.924], [3.866, 6.94, 7.965], [1.854, 2.223, 9.755], [9.518, 8.137, 10.04], [2.118, 0.737, 11.87], [9.058, 6.115, 8.634], [2.529, 9.841, 11.009], [5.565, 9.463, 7.557], [1.804, 0.98, 8.681], [0.167, 5.979, 10.759], [3.583, 2.873, 5.902], [0.832, 9.074, 6.563], [7.016, 9.05, 9.73], [8.568, 6.41, 7.123], [1.888, 10.096, 9.533], [7.041, 9.083, 8.119], [3.903, 4.361, 8.198], [10.483, 7.306, 13.063], [1.005, 6.893, 8.236], [4.42, 4.039, 6.684], [9.868, 6.897, 6.234], [7.295, 6.989, 11.258], [8.061, 8.308, 10.746], [9.535, 0.22, 5.555], [8.294, 2.97, 8.184], [2.482, 3.336, 12.213], [2.29, 3.889, 14.834], [8.001, 0.454, 6.088], [0.483, 0.132, 6.29], [3.167, 1.306, 6.11], [6.786, 10.088, 5.35], [8.024, 4.979, 6.5], [1.47, 3.482, 13.549], [8.484, 3.709, 10.574], [10.255, 5.884, 12.34], [7.524, 7.674, 7.365], [7.779, 2.079, 5.909], [0.487, 0.898, 7.736], [6.462, 4.58, 11.946], [8.067, 2.647, 12.953], [7.997, 10.326, 7.617], [5.934, 3.531, 6.891], [3.774, 6.914, 6.32], [8.276, 2.325, 9.69], [2.717, 2.106, 11.14], [1.652, 8.712, 11.761], [7.532, 3.424, 6.833], [4.829, 6.414, 12.409], [3.947, 5.738, 9.072], [5.308, 9.598, 5.96], [4.627, 8.132, 5.609], [0.841, 7.464, 6.712], [4.285, 0.281, 5.543], [6.894, 1.558, 9.985], [8.26, 0.13, 14.122], [8.207, 9.316, 12.024], [7.956, 4.0, 12.052], [4.343, 5.45, 5.856], [10.293, 6.796, 9.406], [5.995, 6.0, 11.331], [9.445, 1.376, 10.326], [0.509, 2.178, 13.7], [4.092, 9.61, 10.938], [2.889, 5.766, 10.281], [1.226, 9.318, 14.344], [1.712, 0.873, 5.478], [8.93, 6.521, 16.665], [8.863, 5.2, 12.684], [3.834, 3.199, 21.644], [6.581, 8.5, 18.531], [4.957, 5.473, 15.676], [9.035, 8.446, 23.598], [4.29, 10.408, 16.284], [10.332, 3.195, 23.226], [2.42, 8.447, 22.126], [5.084, 3.195, 23.228], [6.555, 10.195, 21.836], [6.684, 1.496, 18.059], [4.267, 2.006, 10.888], [9.084, 6.694, 21.641], [9.207, 10.143, 19.563], [9.034, 1.448, 23.598], [10.331, 6.694, 23.226], [10.333, 10.194, 23.227], [7.668, 1.445, 22.123], [1.348, 4.88, 18.414], [2.708, 8.508, 19.978], [4.172, 3.347, 19.398], [5.205, 8.435, 19.951], [9.084, 10.194, 21.641], [3.786, 8.448, 23.602], [6.159, 5.244, 17.262], [0.211, 3.187, 18.029], [3.785, 4.952, 23.602], [2.419, 4.948, 22.127], [3.885, 6.811, 19.411], [7.926, 6.989, 17.958], [0.976, 4.945, 23.649], [3.785, 1.448, 23.601], [9.035, 4.947, 23.599], [1.306, 6.697, 21.837], [0.066, 4.991, 19.931], [9.085, 3.195, 21.64], [6.228, 8.444, 23.646], [7.937, 1.465, 19.974], [6.557, 3.195, 21.838], [4.044, 8.743, 15.387], [5.083, 10.194, 23.227], [1.446, 1.522, 18.232], [7.958, 8.39, 20.068], [6.227, 1.445, 23.649], [7.888, 3.054, 17.93], [1.306, 3.195, 21.839], [1.306, 10.197, 21.838], [7.67, 4.945, 22.123], [7.843, 10.185, 18.087], [2.418, 1.446, 22.127], [9.252, 6.56, 19.581], [10.301, 8.496, 18.996], [7.668, 8.446, 22.123], [3.929, 10.153, 19.577], [2.734, 4.965, 19.972], [5.306, 3.326, 17.411], [3.834, 10.196, 21.643], [5.082, 6.694, 23.227], [6.555, 6.695, 21.836], [3.835, 6.698, 21.642], [9.71, 7.734, 15.996], [5.204, 1.588, 19.451], [0.977, 8.446, 23.65], [2.608, 7.068, 13.565], [10.458, 1.194, 19.512], [9.172, 3.191, 19.453], [5.169, 5.087, 19.239], [0.576, 0.324, 16.784], [0.977, 1.444, 23.65], [2.828, 10.295, 17.822], [6.227, 4.944, 23.648], [2.656, 1.386, 19.942], [6.53, 8.307, 14.027], [2.973, 5.59, 12.172], [0.952, 8.406, 17.173], [4.084, 3.415, 15.634], [5.517, 0.536, 10.909], [1.277, 0.682, 15.006], [5.308, 7.095, 17.773], [10.138, 5.919, 17.654], [5.205, 2.96, 14.197], [2.712, 3.265, 17.961], [6.04, 1.009, 16.074], [0.884, 4.905, 12.976], [8.028, 4.957, 19.939], [6.099, 0.211, 12.879], [7.865, 5.479, 16.058], [3.062, 1.318, 15.556], [5.324, 10.024, 18.0], [4.833, 7.216, 14.445], [9.493, 0.981, 12.37], [2.342, 6.652, 17.958], [6.628, 1.734, 14.214]]}, "structure_after_r2SCAN": {"cell_angstrom": [10.5, 10.5, 29.0], "elements": "O Si O Si O O O O O O Si O Si O O O O Si O Si O O O Si O O Si O O O O Si Si Si O O Si O Si O O O O O O O Si Si Si O Si O Si Si O Si O O O O Si O Si Si O O O O O O Si O O Hf O O Hf Hf Hf Hf O Hf O O Hf O Hf Hf Hf Hf O Hf O O O Hf O O Hf Hf O O O O O O O O O O O Hf Hf O O O O O Hf O Hf Hf O Hf Hf O O O Hf O O O O O O O Hf O O O O O O O Sc Gd Sc Sc Sc O O O O O O O O O O O Sc Gd O Sc", "tags": "01110011101001001010010001100110000011100011000111010000011110111111101121121222211212222111122112211222212212121121222121121112222112111112121111111111111111111111", "positions_angstrom": [[3.092, 1.121, 7.716], [1.625, 8.077, 13.193], [5.453, 5.886, 9.762], [7.455, 9.639, 13.341], [2.183, 6.984, 5.924], [3.866, 6.94, 7.965], [1.879, 2.211, 9.765], [9.588, 8.193, 9.93], [2.261, 0.702, 11.852], [9.058, 6.115, 8.634], [2.668, 9.805, 10.946], [5.565, 9.463, 7.557], [1.804, 0.98, 8.681], [0.228, 6.01, 10.701], [3.583, 2.873, 5.902], [0.832, 9.074, 6.563], [7.053, 9.096, 9.73], [8.568, 6.41, 7.123], [1.953, 10.092, 9.515], [7.041, 9.083, 8.119], [3.903, 4.361, 8.198], [10.698, 7.292, 13.021], [1.005, 6.893, 8.236], [4.42, 4.039, 6.684], [9.868, 6.897, 6.234], [7.434, 6.979, 11.134], [8.158, 8.331, 10.681], [9.535, 0.22, 5.555], [8.294, 2.97, 8.184], [2.7, 3.298, 12.144], [2.67, 4.087, 14.62], [8.001, 0.454, 6.088], [0.483, 0.132, 6.29], [3.167, 1.306, 6.11], [6.786, 10.088, 5.35], [8.024, 4.979, 6.5], [1.716, 3.535, 13.478], [8.886, 3.699, 10.488], [10.423, 5.896, 12.285], [7.524, 7.674, 7.365], [7.779, 2.079, 5.909], [0.487, 0.898, 7.736], [6.717, 4.511, 11.664], [8.41, 2.676, 12.798], [7.997, 10.326, 7.617], [5.934, 3.531, 6.891], [3.774, 6.914, 6.32], [8.472, 2.316, 9.666], [2.852, 2.074, 11.071], [1.827, 8.654, 11.686], [7.532, 3.424, 6.833], [5.106, 6.351, 12.396], [3.947, 5.738, 9.072], [5.308, 9.598, 5.96], [4.627, 8.132, 5.609], [0.841, 7.464, 6.712], [4.285, 0.281, 5.543], [7.092, 1.633, 10.126], [8.512, 0.196, 13.973], [8.364, 9.298, 11.961], [8.23, 4.025, 11.907], [4.343, 5.45, 5.856], [10.312, 6.802, 9.376], [6.167, 5.958, 11.21], [9.622, 1.288, 10.187], [0.791, 2.231, 13.685], [4.228, 9.566, 10.869], [2.975, 5.75, 10.348], [1.547, 9.287, 14.254], [1.712, 0.873, 5.478], [9.46, 6.634, 16.321], [9.006, 5.259, 12.628], [4.474, 3.376, 21.246], [7.184, 8.63, 18.161], [5.386, 5.499, 15.517], [9.674, 8.622, 23.2], [4.755, 10.511, 15.992], [10.971, 3.371, 22.829], [3.06, 8.624, 21.728], [5.723, 3.372, 22.83], [7.194, 10.372, 21.438], [7.246, 1.645, 17.727], [4.372, 1.913, 10.71], [9.723, 6.87, 21.243], [9.811, 10.291, 19.158], [9.674, 1.624, 23.2], [10.971, 6.871, 22.828], [10.972, 10.37, 22.829], [8.308, 1.621, 21.725], [1.942, 5.033, 18.038], [3.337, 8.66, 19.592], [4.732, 3.447, 19.048], [5.825, 8.569, 19.582], [9.723, 10.37, 21.243], [4.425, 8.624, 23.204], [6.732, 5.288, 17.006], [0.78, 3.342, 17.703], [4.424, 5.128, 23.204], [3.058, 5.124, 21.729], [4.498, 6.951, 19.036], [8.53, 7.116, 17.646], [1.615, 5.122, 23.251], [4.424, 1.625, 23.203], [9.674, 5.123, 23.201], [1.946, 6.873, 21.44], [0.682, 5.201, 19.546], [9.724, 3.372, 21.242], [6.868, 8.621, 23.248], [8.55, 1.64, 19.58], [7.196, 3.371, 21.44], [4.221, 8.806, 15.288], [5.722, 10.371, 22.83], [2.017, 1.676, 17.906], [8.565, 8.58, 19.685], [6.867, 1.621, 23.251], [8.398, 3.257, 17.593], [1.945, 3.372, 21.441], [1.946, 10.374, 21.44], [8.309, 5.121, 21.725], [8.403, 10.347, 17.722], [3.058, 1.623, 21.729], [9.9, 6.757, 19.209], [10.883, 8.632, 18.622], [8.308, 8.622, 21.725], [4.558, 10.292, 19.218], [3.335, 5.099, 19.584], [5.856, 3.4, 17.149], [4.474, 10.373, 21.245], [5.722, 6.871, 22.829], [7.194, 6.871, 21.438], [4.474, 6.874, 21.244], [10.159, 7.886, 15.644], [5.799, 1.686, 19.121], [1.616, 8.622, 23.252], [2.831, 7.034, 13.531], [11.066, 1.328, 19.175], [9.736, 3.381, 19.08], [5.755, 5.201, 18.913], [1.127, 0.422, 16.532], [1.616, 1.621, 23.253], [3.424, 10.549, 17.534], [6.867, 5.12, 23.251], [3.28, 1.621, 19.575], [6.785, 8.389, 14.071], [3.255, 5.514, 12.239], [1.522, 8.483, 16.722], [4.477, 3.523, 15.458], [5.682, 0.487, 10.833], [1.763, 0.708, 14.72], [5.925, 7.195, 17.423], [10.749, 6.073, 17.24], [5.513, 3.112, 13.921], [3.29, 3.412, 17.557], [6.467, 1.175, 15.803], [1.043, 4.875, 12.852], [8.65, 5.135, 19.562], [6.264, 0.192, 12.819], [8.383, 5.575, 15.763], [3.531, 1.421, 15.24], [5.885, 10.101, 17.625], [5.112, 7.248, 14.422], [9.822, 0.959, 12.264], [2.955, 6.772, 17.597], [6.915, 1.853, 13.954]]}, "run_times": ["melt and quench of 2 cells with the learned potential PET-MAD, 64 runs (164 atoms): 2,049 to 6,253 s each on 4 vCPUs (AMD EPYC, Intel Xeon).", "r²SCAN relaxation in VASP, 128 runs (164 atoms): 1,185 to 4,456 s each on 16 vCPUs (AMD EPYC, Intel Xeon).", "HSE06 single point in VASP, 4 runs (164 atoms): 1,251 to 1,996 s each on 16 vCPUs (AMD EPYC, Intel Xeon)."]}